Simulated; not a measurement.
{"formula": "Ca3Pt4Zn4", "space_group": "Immm", "property": "relaxed structure and formation energy", "method": {"name": "r²SCAN", "program": "our DFT code", "known_error": "On alloys and other crystals with few anions or none in our tests, it missed measured formation enthalpies by 0.05 eV per atom and volumes by 1.5% on average. Its competing phases and elements may have used any of our builds. Put on one zero, their energies agreed within 0.13 meV per atom in nine of ten, but about one magnetic run in fifty ended in another state."}, "notes": ["A learned potential took the relaxation's first steps, and DFT finished it. No distortion of lower symmetry was looked for, except any that an order of spins or orbitals brings, so the crystal may be unstable against one.", "The values with spin–orbit coupling rest on a further run, with no atom moved. All the others leave it out. In our tests on six compounds, our DFT code and VASP differed by 0.01 eV per atom on average in the coupling's effect on the formation energy.", "The hull is built from a list of measured and predicted phases of these elements, in the same method. Most of those were relaxed by a learned potential and then loosely by DFT, which in a few left the potential's cell as it was.", "In our tests the cohesive energies of 22 transition metals missed by 0.4 eV per atom on average, and a compound carries its elements' errors in proportion.", "The states at the Fermi level are averaged over about 0.1 eV.", "A label such as Ca1 counts that element's sites, in the structure's order.", "The formation energy is relative to fcc Ca, fcc Pt and hcp Zn.", "Our list of phases has no other structure of this formula, so none was compared."], "structure": {"cell": {"a": 4.194, "b": 7.153, "c": 13.917}, "sites": [["Ca", "2a", 0, 0, 0], ["Ca", "4j", 0.5, 0, 0.3764], ["Pt", "4h", 0, 0.1892, 0.5], ["Pt", "4i", 0, 0, 0.2212], ["Zn", "8l", 0, 0.3083, 0.3271]], "relaxed_in": "r²SCAN", "before_relaxation": {"source": "a calculated one from the Alexandria database", "space_group": "Immm", "cell": {"a": 4.202, "b": 7.262, "c": 14.111}, "sites": [["Ca", "2a", 0, 0, 0], ["Ca", "4j", 0.5, 0, 0.3763], ["Pt", "4h", 0, 0.1888, 0.5], ["Pt", "4i", 0, 0, 0.2203], ["Zn", "8l", 0, 0.3062, 0.3274]]}}, "values": {"formation_energy_eV_per_atom": -0.801, "energy_above_hull_meV_per_atom": 35, "cohesive_energy_eV_per_atom": 3.97, "band_gap_eV": 0.0, "states_at_fermi_level_per_eV_per_atom": 0.37, "unenhanced_sommerfeld_coefficient_mJ_per_K2_per_mol_of_atoms": 0.88, "density_g_per_cm3": 9.24, "volume_Å3_per_atom": 18.98, "magnetic_order": "none", "formation_energy_with_spin_orbit_eV_per_atom": -0.765, "band_gap_with_spin_orbit_eV": 0.0, "states_at_fermi_level_with_spin_orbit_per_eV_per_atom": 0.38, "dimensions_of_bonding": 3, "is_polar": false, "nearest_neighbours_Å": {"Pt–Zn": 2.55, "Ca–Pt": 3.01}, "neighbours": {"Ca1": "6 Pt (4 at 3.06 and 2 at 3.08 Å) and 8 Zn at 3.47 Å", "Ca2": "6 Pt (2 at 3.01 and 4 at 3.03 Å), 6 Zn (4 at 3.12 and 2 at 3.15 Å) and 1 Ca at 3.44 Å", "Pt1": "2 Zn at 2.55 Å, 1 Pt at 2.71 Å and 6 Ca (4 at 3.03 and 2 at 3.06 Å)", "Pt2": "6 Zn (4 at 2.59 and 2 at 2.65 Å) and 3 Ca (2 at 3.01 and 1 at 3.08 Å)", "Zn": "4 Pt (1 at 2.55, 2 at 2.59 and 1 at 2.65 Å), 3 Zn (1 at 2.74 and 2 at 3.11 Å) and 5 Ca (2 at 3.12, 1 at 3.15 and 2 at 3.47 Å)"}, "lowest_mixture_of_other_formulas": [{"formula": "CaPtZn", "space_group": "Pnma", "share_of_atoms": 0.545, "formation_energy_eV_per_atom": -0.862, "structure_is_by_analogy": true}, {"formula": "CaPt2Zn3", "space_group": "P6/mmm", "share_of_atoms": 0.273, "formation_energy_eV_per_atom": -0.729, "structure_is_by_analogy": true}, {"formula": "CaPt2Zn", "space_group": "R-3m", "share_of_atoms": 0.182, "formation_energy_eV_per_atom": -0.917, "structure_is_by_analogy": true}], "energy_above_that_mixture_meV_per_atom": 35}, "notes_on_the_results": {"notes": ["No lower state came from starting with parallel spins."]}, "run_times": {"relaxation_and_ground_state": ["The learned potential PET-MAD, first guess at the structure, which DFT may not use (11 atoms): 16 s on 4 vCPUs (AMD EPYC).", "Our DFT code, r²SCAN single point, 5 runs (11 atoms): from 11 s (48 k-points, spin-polarised) to 27 s (432 k-points) on 4 vCPUs (AMD EPYC), summing to 93 s.", "Our DFT code, r²SCAN relaxation, 2 runs (11 atoms): 9 s (192 k-points, 5 steps) and 11 s (432 k-points, 4 steps) on 16 vCPUs (AMD EPYC).", "Our DFT code, r²SCAN single point with band energies (11 atoms, 240 k-points, bands at 171 k-points): 15 s on 16 vCPUs (AMD EPYC).", "Our DFT code, r²SCAN single point with density of states (11 atoms, 135 k-points, 1,080-point k-mesh for the density of states): 12 s on 16 vCPUs (AMD EPYC).", "Our DFT code, r²SCAN+SOC single point with density of states (11 atoms, 135 k-points, 1,080-point k-mesh for the density of states): 45 s on 16 vCPUs (AMD EPYC).", "Together these used 32 vCPU-minutes."]}}